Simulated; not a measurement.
{"formula": "Sc(TeO3)F", "space_group": "Pnna", "property": "point defect", "of": {"defect": "Sb on Te's site"}, "method": {"name": "r²SCAN supercell at one k-point, searched from several starting structures in PBEsol, corrected for its size, and set against HSE06's band edges", "program": "VASP 6.6.1, with our DFT code for the band edges and the permittivity, and pydefect 0.10.1 for the correction", "known_error": "Twenty donors' levels were 0.15 eV from measured ones on average, but the seven deeper than 0.1 eV were 0.4 off and the worst 1.4, and localised holes were up to 0.8 eV too deep; formation energies were 0.5 eV off for Schottky and Frenkel pairs, nearly all in halides, and a like calculation of neutral oxygen vacancies was 0.8 eV off."}, "notes": ["Charges from +1 to −1 were calculated, in a supercell of 192 atoms whose images lie 11.6 Å apart. There, at one mean-value k-point, away from Γ, VASP relaxed nine defect structures with PBEsol, and then, with r²SCAN, the best at each charge that the defect held. A relaxation stops, often at its first step in the second functional, once it is predicted to gain under 4 meV more in the first or 8 meV in the second, and that gain is counted. One that runs out of steps may have up to 50 meV left. The size correction (after Kumagai and Oba) uses a static permittivity taken as 11.1 to 14.3 by axis. In our DFT code's perturbation theory with r²SCAN a polar vibration is too near zero in frequency to fix the permittivity, and that vibration is taken as real and very soft.", "The remaining notes are on the crystal's structure and ground state.", "The gap in r²SCAN is typically 20 to 30% too narrow, by our tests."], "caution": "Some of these results are doubtful; see the notes after them.", "values": {"host_band_gap_eV": 4.59, "stable_charges": [1, 0, -1], "transition_levels": [{"charges": "+1/0", "above_valence_band_eV": null, "below_conduction_band_eV": null}, {"charges": "0/-1", "above_valence_band_eV": 1.77, "below_conduction_band_eV": 2.83, "kind": "hole localised at the defect"}], "formation_energy_with_fermi_level_at_valence_band_top_eV": {"+1": 0.06, "0": 1.32, "-1": 3.09}, "formation_energy_with_fermi_level_in_mid_gap_eV": 0.79, "growth_for_these_energies": {"favours_the_defect": "most", "chemical_potentials_from_elements_at_0_K_eV": {"Sb": -1.29, "Te": 0.0}, "in_equilibrium_with": ["elemental Te", "solid ScF₃ from the Materials Project", "solid SbO₂ from the Materials Project", "solid ScSbO₄ from OQMD"]}, "unpaired_electrons": {"+1": 0, "0": 1, "-1": 0}}, "structure": {"cell": {"a": 5.796, "b": 22.125, "c": 5.538}, "sites": [["Sc", "4c", 0.25, 0, 0.1776], ["Sc", "4d", 0.072, 0.25, 0.25], ["Te", "8e", 0.2067, 0.6076, 0.8046], ["O", "8e", 0.0455, 0.1606, 0.3508], ["O", "8e", 0.0561, 0.5505, 0.5948], ["O", "8e", 0.1367, 0.5608, 0.0749], ["F", "8e", 0.1849, 0.7315, 0.5019]], "relaxed_in": "r²SCAN", "starting_structure": "a measured one from the Crystallography Open Database"}, "ground_state": {"method": "r²SCAN", "program": "our DFT code", "energy_above_hull_meV_per_atom": 0, "magnetic_order": "none"}, "notes_on_the_results": {"notes": ["Aligned by the mean electrostatic potential, HSE06's valence-band top lies 0.50 eV below r²SCAN's, and its conduction-band bottom 0.38 eV above r²SCAN's, whose gap is 3.72 eV with the supercell's settings. These values leave out spin–orbit coupling, which narrows the ground state's gap by 0.02 eV. Unless it is said below, a deep level stays put while those edges move, so its depth changes by that edge's shift.", "The level (+1/0) isn't settled, since if the localised hole comes out too deep, it comes out too near the valence band. The crossing (+1/−1) doesn't depend on that, and lies 1.51 eV above the valence-band top. At the level (0/−1) the hole is localised on a single Sb (one with 3 O neighbours). Its energy is taken from the orbital that it empties, in the distorted cell with that orbital filled, since r²SCAN would spread it out, and moves with the valence-band top from r²SCAN to HSE06. In our tests holes that spread this far over their neighbours came out 0.2 to 0.3 eV too deep in a cell of the usual size.", "At a charge of −1, it has 3 O at 1.96 to 2.01 Å, where Te had 3 O at 1.86 to 1.93 Å. At a charge of +1, it has 5 O at 1.87 to 2.12 Å, where Te had 3 O at 1.86 to 1.93 Å, and lies 0.5 Å off the site. At a charge of 0 the defect has the localised hole. 37% of its orbital is on one Sb, with 44% in all on four O nearby. The Sb's 3 bonds to O, of 1.96 to 2.01 Å, shorten by between 0.04 and 0.07 Å.", "The following capture's numbers are only for information, and aren't settled, since the carrier is loosely trapped, and in GaN such a one's emission came out 0.8 eV too low. At a charge of 0 the defect can capture an electron from the conduction-band bottom, which frees 2.83 eV. The atoms then move, by 3.9 amu^½ Å in mass-weighted distance, and give 1.19 eV to phonons, so the emission peaks at 1.64 eV. Of that relaxation, 0.22 eV is the correction for the cell's size, mostly for the ions' polarisation beyond it. The motion and its forces are only those within the cell. By the forces that set off that motion, the phonons' mean energy is 64 meV, and so the Huang–Rhys factor is 18. That makes the band 0.65 eV wide at half its height in the cold, and 0.71 eV at 300 K. The two states' parabolas cross 0.56 eV up, which is the classical barrier to capture without light. Any error in HSE06's gap passes into these energies.", "By this method a hole also traps itself in the perfect crystal, by 0.59 eV, so no more than the rest of its depth binds it to the defect.", "These numbers aren't settled, and are only for information. Counted from the valence-band top, the runs put the level (+1/0) at 1.26 eV.", "F₂ and O₂ are taken as no richer than at 1000 K and 1 bar, and all else is at 0 K. With the Fermi level less than 1.51 eV below the conduction-band bottom its energy is below zero, so it would form until it had pushed the Fermi level back.", "The charge 0 is stable by only 0.26 eV, which is within this method's error, so it may not be stable at all. Only the nearest neighbours are listed, so longer bonds may be left out. HSE06 often makes so wide a gap too narrow, by a few tenths of an eV or, in the widest, by over 2 eV, so levels may lie further from one edge or both than is given, and one just inside the true gap may be missed. The edges' error also passes into the formation energies of charged states, and of those with a shallow or localised carrier."]}, "run_times": {"this_property": ["Our DFT code, r²SCAN single point (48 atoms, 18 k-points): 24 s on 4 vCPUs (Intel Xeon).", "Our DFT code, HSE06 single point with band energies (48 atoms, 12 k-points, bands at 1 k-point): 3.4 min on 32 vCPUs (Intel Xeon).", "Our DFT code, r²SCAN single point with band energies (48 atoms, 30 k-points, bands at 4 k-points): 24 s on 16 vCPUs (Intel Xeon).", "Our DFT code, r²SCAN DFPT Γ-point phonons, permittivity and Born charges with their ground state (48 atoms, 18 k-points, further k-points of its own for the field's response): 3.6 min on 16 vCPUs (AMD EPYC).", "pydefect, finite-size charge corrections, 17 runs: 2 to 6 s each on 4 vCPUs, summing to 59 s.", "Its runs, timed or not, include those on the perfect crystal, and any on an element, but not those behind its hull of competing phases."]}}